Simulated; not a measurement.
{"formula": "AuSbCl6", "space_group": "P-1", "property": "relaxed structure and formation energy", "method": {"name": "r²SCAN+rVV10", "program": "our DFT code", "known_error": "On crystals of molecules or chains in our tests, it missed measured formation enthalpies by 0.07 eV per atom and volumes by 3% on average. Its competing phases and elements may have used any of our builds. Put on one zero, their energies agreed within 0.13 meV per atom in nine of ten, but about one magnetic run in fifty ended in another state."}, "notes": ["The values with spin–orbit coupling rest on a further run, with no atom moved. All the others leave it out. In our tests on six compounds, our DFT code and VASP differed by 0.01 eV per atom on average in the coupling's effect on the formation energy.", "The hull is built from a list of measured and predicted phases of these elements, in the same method. Most of those were relaxed by a learned potential and then loosely by DFT, which in a few left the potential's cell as it was.", "In our tests the cohesive energies of 22 transition metals missed by 0.4 eV per atom on average, and a compound carries its elements' errors in proportion.", "A label such as Cl1 counts that element's sites, in the structure's order.", "The formation energy is relative to fcc Au, rhombohedral Sb and Cl₂ molecules.", "Our list of phases has no other structure of this formula, so none was compared.", "In our tests on compounds of Rh, Ir, Pd, Pt or Au with oxygen or a halogen, the gap in r²SCAN+rVV10 was typically 30 to 50% narrower than HSE06's, which may itself be too wide."], "values": {"formation_energy_eV_per_atom": -0.737, "energy_above_hull_meV_per_atom": 40, "cohesive_energy_eV_per_atom": 2.55, "band_gap_eV": 1.2, "gap_is_direct": false, "least_direct_gap_eV": 1.42, "density_g_per_cm3": 4.11, "volume_Å3_per_atom": 26.81, "magnetic_order": "none", "formation_energy_with_spin_orbit_eV_per_atom": -0.725, "band_gap_with_spin_orbit_eV": 1.11, "least_direct_gap_with_spin_orbit_eV": 1.33, "dimensions_of_bonding": 1, "is_polar": false, "nearest_neighbours_Å": {"Au–Cl": 2.31, "Sb–Cl": 2.37}, "neighbours": {"Au": "6 Cl (2 at 2.31, 2 at 2.96 and 2 at 3.25 Å, the nearest two 180° apart)", "Sb": "6 Cl (2 at 2.37, 2 at 2.38 and 2 at 2.52 Å) [SbCl₆ octahedron]", "Cl1": "1 Au at 2.31 Å and 1 Sb at 2.52 Å (Au–Cl–Sb 106°)", "Cl2": "1 Sb at 2.38 Å and 1 Au at 2.96 Å (Sb–Cl–Au 169°)", "Cl3": "1 Sb at 2.37 Å and 1 Au at 3.25 Å (Sb–Cl–Au 85°)"}, "shortest_distances_of_other_pairs_Å": {"Au–Sb": 3.86}, "lowest_mixture_of_other_formulas": [{"formula": "AuCl3", "space_group": "P2_1/c", "share_of_atoms": 0.5, "formation_energy_eV_per_atom": -0.454, "structure_is_from": "the Materials Project"}, {"formula": "SbCl3", "space_group": "Pnma", "share_of_atoms": 0.5, "formation_energy_eV_per_atom": -1.099, "structure_is_from": "the Materials Project"}], "energy_above_that_mixture_meV_per_atom": 40}, "structure": {"cell": {"a": 6.38, "b": 6.746, "c": 6.187, "alpha": 69.42, "beta": 60.84, "gamma": 71.93}, "sites": [["Au", "1a", 0, 0, 0], ["Sb", "1e", 0.5, 0.5, 0], ["Cl", "2i", 0.1328, 0.7215, 0.2754], ["Cl", "2i", 0.2499, 0.2752, 0.0481], ["Cl", "2i", 0.4615, 0.7235, 0.6233]], "relaxed_in": "r²SCAN+rVV10", "before_relaxation": {"source": "a calculated one from the Alexandria database", "space_group": "P-1", "cell": {"a": 6.746, "b": 6.834, "c": 6.964, "alpha": 70.83, "beta": 64.97, "gamma": 71.93}, "sites": [["Au", "1a", 0, 0, 0], ["Sb", "1e", 0.5, 0.5, 0], ["Cl", "2i", 0.1481, 0.7196, 0.23], ["Cl", "2i", 0.2778, 0.2811, 0.0106], ["Cl", "2i", 0.464, 0.7212, 0.6656]]}}, "notes_on_the_results": {"notes": ["DFT reaches this structure both by itself and after a learned potential has taken the relaxation's first steps. No distortion of lower symmetry was looked for, except any that an order of spins or orbitals brings, so the crystal may be unstable against one.", "Through its 6 Cl, Au shares edges with 2 Sb, and corners with 2 Sb. Through its 6 Cl, Sb shares edges with 2 Au, and corners with 2 Au.", "The strongest bonds, judged by their lengths, form chains, and the shortest contact between those is Au–Cl at 2.96 Å.", "No moments survive from a start with parallel spins.", "The band gap is indirect, from the zone-boundary point k = (0, 0, 0.5) to a point near k = (0.54, −0.01, 0.28). The least direct gap lies at a point near k = (0.25, 0.16, −0.33). Here k is in the reciprocal axes of the conventional cell."]}, "run_times": {"relaxation_and_ground_state": ["The learned potential PET-MAD, first guess at the structure, which DFT may not use (8 atoms): 10 s on 4 vCPUs (AMD EPYC).", "Our DFT code, r²SCAN+rVV10 single point, 3 runs (8 atoms): from 10 s (36 k-points) to 11 s (36 k-points, spin-polarised) on 4 vCPUs, summing to 32 s.", "Our DFT code, r²SCAN+rVV10 relaxation, 5 runs (8 atoms): from 8 s (36 k-points, 2 steps) to 18 s (180 k-points, 2 steps) on 16 vCPUs (Intel Xeon), summing to 58 s.", "Our DFT code, r²SCAN+rVV10 single point with band energies, 2 runs (8 atoms, 48 k-points): 5 s (bands at 83 k-points) and 12 s (bands at 191 k-points) on 16 vCPUs (Intel Xeon).", "Our DFT code, r²SCAN+rVV10 single point with band energies (8 atoms, 48 k-points, bands at 15 k-points): 10 s on 4 vCPUs (Intel Xeon).", "Our DFT code, r²SCAN+rVV10+SOC single point with band energies (8 atoms, 36 k-points, bands at 13 k-points): 11 s on 16 vCPUs (Intel Xeon).", "Together these used 26 vCPU-minutes."]}}